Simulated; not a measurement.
{"formula": "TaNbIr2", "space_group": "P4/mmm", "property": "optical response and colour of a metal", "method": {"name": "r²SCAN", "program": "dft", "known_error": "In our tests on 21 metals, its reflectance near 633 nm missed the measured one by 4 percentage points in the median, but by 19 to 28 in copper, TiN and AuAl₂, and in an earlier test by 38 in VN."}, "notes": ["The spectrum is that of independent particles, without local fields or spin–orbit coupling. The free electrons' damping isn't calculated, but taken as 0.1 eV. The transitions between bands are smeared by 0.1 eV, and their lifetimes, which would smooth peaks and dips, are left out.", "A reflectance is a flat surface's at normal incidence, and the colour is that of its mirror reflection in daylight. They and ε are means over polarisations. The film is free-standing and has that mean ε, and the sunlight is AM1.5G. The sphere is far smaller than the wavelength, and a value for a range is a mean over photon energy.", "The lowest plasmon is taken as the first energy at which ε₁ rises through zero with an ε₂ under 2, or under 5 if that zero is sharp. The strongest peak of energy loss can lie far higher. Over 8 eV ε₁ often grazes zero, so the plasmon can be many eV wide, and another zero could have counted. Its energy hasn't been tested against measurement."], "values": {"unscreened_plasma_energy_of_free_electrons_eV": 7.38, "least_unscreened_plasma_energy_over_polarisations_eV": 6.87, "polarisation_of_plasmon_and_onset": "none, as they are those of the mean ε", "lowest_plasmon_eV": 13.56, "interband_onset_eV": null, "reflectance_percent": {"450 nm": 60, "550 nm": 54, "633 nm": 47, "650 nm": 46}, "permittivity_at_633_nm": {"ε1": 14, "ε2": 18}, "interband_ε2": {"0.5 eV": 40, "0.75 eV": 23, "1 eV": 12, "1.25 eV": 6.2, "1.5 eV": 5.7, "2 eV": 18, "3 eV": 26, "5 eV": 14}, "colour_CIELAB": {"L*": 78, "a*": -3, "b*": -6, "C*": 7}, "sunlight_absorbed_by_an_opaque_piece_percent": 37, "daylight_through_a_10_nm_film_percent": 16, "width_of_hyperbolic_range_eV": 0.0, "absorption_of_a_small_sphere_in_water_um2_per_um3": {"400 to 700 nm": 8.0, "700 to 1350 nm": 7.6}, "mean_interband_ε2_from_800_to_2500_nm": 15}, "structure": {"cell": {"a": 2.868, "c": 7.707}, "sites": [["Ta", "1a", 0, 0, 0], ["Nb", "1b", 0, 0, 0.5], ["Ir", "2h", 0.5, 0.5, 0.2469]], "relaxed_in": "r²SCAN", "starting_structure": "a calculated one from the Alexandria database"}, "ground_state": {"method": "r²SCAN", "program": "dft", "energy_above_hull_meV_per_atom": 15, "magnetic_order": "none"}, "notes_on_the_results": {"notes": ["The free electrons' plasma energy is 7.38 eV (7.6 across c and 6.9 along c). The mean ε₁ first rises through zero at 1.53 eV, but with an ε₂ of 7.6 that is too damped to count as a plasmon. The lowest zero that is sharp, or has little loss, is the plasmon at 13.56 eV.", "Up to 8 eV, the mean ε₂ of the transitions between bands has a local peak of 33 at 2.6 eV. It is already over 1 at 0.3 eV, the lowest energy that is looked at, so no onset is given. A clear window, in which it stays under 1 just above the plasmon, is looked for only where the plasmon lies under 5 eV.", "At 633 nm, depending on the polarisation, it reflects 48% across c and 45% along c, a contrast of 3 points.", "Between 0.5 and 5 eV, a small sphere of it in water absorbs with its most prominent peak at 1.48 eV, where its cross-section for each volume is 22 μm² per μm³ and ε is −3.4 + 6.9i for the polarisation that absorbs most. By 5 eV that cross-section has risen further, to 40. The sphere's plasmon needs ε₁ near −3.5 and a small ε₂.", "From 2.67 eV to 4.90 eV, ε₁ is negative for one polarisation and positive for another. But to count as hyperbolic it has to be larger in size than ε₂ in both, and no such range is 0.05 eV wide. Within that stretch it comes nearest at 4.64 eV, where ε is −4.1 + 13i across c and 4.1 + 16i along c."]}, "run_times": {"this_property": ["r²SCAN single point with independent-particle optics (4 atoms, 968 k-points, 484-point k-mesh for the optics, 72 bands, k·p interpolation between the k-points): 40 s on 4 vCPUs (AMD EPYC)."]}}